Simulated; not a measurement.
{"formula": "ZnWO4", "space_group": "P2/c", "property": "a first look at the phonon spectrum and its stability", "method": {"name": "harmonic phonons in a learned potential, starting from the crystal as relaxed in r²SCAN", "program": "the learned potential PET-OMat", "settings": {"potential": "PET-OMat"}, "run_in": "PET-OMat", "by_quantity": ["standard entropy: PET-OMat, harmonic, on a structure that the potential relaxed and DFT didn't, at 298 K", "heat capacity: PET-OMat, harmonic, at constant volume, on a structure that the potential relaxed and DFT didn't, at 298 K", "highest phonon at Γ without LO–TO splitting: PET-OMat, harmonic, on a structure that the potential relaxed and DFT didn't"], "in_general": "The potential, and not DFT, relaxes the crystal. Force constants come from moving each atom in a supercell. A potential has no electric fields or spins, so the LO–TO splitting is missing. In PET-MAD, 14 of 217 non-magnetic crystals known at room temperature have imaginary modes, and nine in ten of the stable ones' entropies lie within 8% of measured ones (CRC Handbook; Robie and Hemingway, 1995). The potential gives the forces, and no DFT is run. Our own scripts relax the crystal, and find the force constants and frequencies at the calculated wavevectors. phonopy interpolates, and the scripts sum over its modes."}, "notes": ["Dispersion: every mode's frequency in cm⁻¹ along three lines from Γ, in the reciprocal axes of the conventional cell, up to the wave that doubles the primitive cell. A point with * is interpolated."], "caution": "Some of these results are doubtful; see the notes after them.", "structure": {"cell": {"a": 4.675, "b": 5.725, "c": 4.912, "beta": 90.57}, "sites": [["Zn", "2e", 0, 0.1797, 0.25], ["W", "2f", 0.5, 0.683, 0.25], ["O", "4g", 0.2438, 0.124, 0.5969], ["O", "4g", 0.2832, 0.394, 0.0635]], "relaxed_in": "r²SCAN", "starting_structure": "a measured one from the Crystallography Open Database"}, "values": {"has_no_imaginary_phonon_by_a_learned_potential": true, "lowest_optical_phonon_at_Γ_(negative_if_imaginary)_by_a_learned_potential_in_cm⁻¹": 100, "highest_phonon_at_Γ_without_the_LO_shift_by_a_learned_potential_in_cm⁻¹": 840, "lowest_phonon_among_the_waves_that_double_the_cell_(negative_if_imaginary)_by_a_learned_potential_in_cm⁻¹": 55, "most_imaginary_phonon_(negative_or_0_if_there_is_none)_by_a_learned_potential_in_cm⁻¹": 0, "top_of_the_phonon_spectrum_by_a_learned_potential_in_cm⁻¹": 856, "mean_phonon_frequency_by_a_learned_potential_in_cm⁻¹": 360, "ratio_of_the_lowest_phonon_gap's_upper_edge_to_its_lower_(1_if_there_is_no_gap)_by_a_learned_potential": 1, "zero-point_energy_by_a_learned_potential_in_meV_per_atom": 66.9, "vibrational_entropy_at_298_K_by_a_learned_potential_in_J/(K·mol_of_atoms)": 20.3, "harmonic_heat_capacity_at_298_K_by_a_learned_potential_in_J/(K·mol_of_atoms)": 19.0}, "notes_on_the_results": {"notes": ["Harmonic phonons in the learned potential PET-OMat, which learned PBE, from moving each atom in a supercell at least 13 Å across. The potential itself relaxed the crystal, to 11.57 Å³ per atom, and every value here is for that structure, which DFT didn't relax. The potential has no electric fields, so a polar insulator's LO–TO splitting is missing, and the top of its spectrum may be too low. PET-OMat learned the oxides and fluorides of W with a Hubbard U.", "Stability: no mode is imaginary at the wavevectors that were calculated. Between them the interpolation dips to 19i cm⁻¹ in a few modes, which is probably its own error.", "At Γ the optical modes are at 100, 116, 129, 143, 153, 154, 165, 186, 192, 240, 255, 259, 269, 277, 297, 306, 324, 326, 349, 389, 418, 448, 494, 498, 522, 526, 614, 633, 657, 709, 737, 796 and 840 cm⁻¹. The whole spectrum's top is 856 cm⁻¹.", "On the zone's boundary, where a wave doubles the cell, the lowest mode at each point is 55 cm⁻¹ at q = (0, 1/2, 0), 69 cm⁻¹ at q = (1/2, 0, 0), 78 cm⁻¹ at q = (1/2, 1/2, 0), 83 cm⁻¹ at q = (0, 0, 1/2), 89 cm⁻¹ at q = (1/2, 0, 1/2), 93 cm⁻¹ at q = (0, 1/2, 1/2) and 94 cm⁻¹ at q = (1/2, 1/2, 1/2). The softest has 65% of its kinetic energy on W, 18% on Zn and 17% on O. Here q is in the reciprocal axes of the conventional cell.", "The spectrum has no gap wider than 6 cm⁻¹.", "The mean frequency is 360 cm⁻¹. By element it is 152 for Zn, 191 for W and 454 for O. At 298 K the root-mean-square displacement along one axis, averaged over all directions, is 0.102 Å for Zn, 0.081 Å for W and 0.097 Å for O. No displacement here counts as a value, and each may be far off, since they rest on the longest waves, which the interpolation makes too soft.", "The zero-point energy is 66.9 meV per atom, and the vibrational free energy, with it, is 38 meV per atom at 298 K, −51 at 600 K and −224 at 1000 K. At 298 K the entropy is 20.3 and the heat capacity at constant volume 19.0 J/(K·mol of atoms), which is 76% of 3R. These leave out anharmonicity, thermal expansion and any part of the electrons or spins.", "Along (ζ, 0, 0), ζ = 0: 0 (×3), 100, 116, 129, 143, 153, 154, 165, 186, 192, 240, 255, 259, 269, 277, 297, 306, 324, 326, 349, 389, 418, 448, 494, 498, 522, 526, 614, 633, 657, 709, 737, 796, 840; ζ = 1/4*: 34, 54, 89, 103, 126, 134, 144, 152, 176, 178, 189, 192, 233, 249, 250, 276, 284, 285, 299, 323, 331, 373, 382, 424, 447, 467, 501, 528, 560, 621, 648, 653, 708, 764, 811, 844; ζ = 1/2: 69, 74, 87, 126, 129, 130, 143, 145, 173, 180, 198, 201, 225, 236, 246, 260, 273, 275, 312, 325, 326, 387, 391, 424, 437, 437, 499, 532, 585, 632, 633, 659, 683, 812, 814, 854.", "Along (0, ζ, 0), ζ = 0: as above; ζ = 1/4*: 23, 38, 71, 93, 118, 124, 145, 159, 162, 180, 185, 189, 243, 261, 267, 271, 279, 292, 297, 340, 343, 365, 386, 417, 435, 490, 511, 524, 531, 635, 654, 669, 705, 734, 807, 849; ζ = 1/2: 55, 65, 78, 108, 109, 138, 145, 161, 165, 167, 184, 191, 241, 265, 269, 274, 281, 285, 320, 323, 365, 369, 392, 415, 424, 484, 516, 528, 535, 637, 663, 705, 719, 730, 824, 854.", "Along (0, 0, ζ), ζ = 0: as above; ζ = 1/4*: 20, 41, 85, 108, 116, 116, 135, 137, 158, 181, 195, 201, 237, 246, 261, 263, 274, 302, 327, 330, 342, 347, 387, 416, 451, 480, 502, 521, 602, 611, 641, 656, 725, 747, 813, 828; ζ = 1/2: 83 (×2), 101 (×2), 115 (×2), 152 (×2), 179 (×2), 191 (×2), 227 (×2), 252 (×2), 289 (×2), 330 (×2), 345 (×2), 407 (×2), 463 (×2), 513 (×2), 622 (×2), 658 (×2), 769 (×2), 820 (×2)."], "on_the_method": {"caveats": ["Stability: no mode is imaginary at the wavevectors that were calculated. Between them the interpolation dips to 19i cm⁻¹ in a few modes, which is probably its own error."]}}, "run_times": {"this_calculation": ["The learned potential PET-OMat, relaxation, and finite-displacement phonons in a supercell (192 atoms, 72 displacements): 50 s on 4 vCPUs (AMD EPYC).", "phonopy, phonon spectrum and thermal properties from given force constants (12 atoms): 2 s on 4 vCPUs (AMD EPYC).", "phonopy, phonon dispersion from given force constants (12 atoms): 2 s on 4 vCPUs (AMD EPYC).", "Together these used 3.6 vCPU-minutes."]}}